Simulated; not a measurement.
{"formula": "RbZn4As3", "space_group": "P4/mmm", "property": "infrared spectrum", "method": {"name": "r²SCAN, from the harmonic vibrations at Γ and the Born charges", "program": "dft", "known_error": "In our tests of r²SCAN on 200 measured infrared and Raman lines of 41 crystals, half of the frequencies were within 1.6% and nine in ten within 7%, soft ones worst, but no intensity was compared with a measurement."}, "notes": ["By symmetry, the optical modes are 2A1g + B1g + 3Eg, seen in Raman spectra alone; 3A2u + 4Eu, seen in infrared spectra alone; and B2u, seen in neither.", "Only a few kinds of bond are examined in naming a mode's motion, so it may also stretch others.", "The lines are at their harmonic, transverse frequencies. Stability away from Γ wasn't calculated. Intensities are areas, averaged over directions and for a mole of the formula as it's written. A relative one has the largest as 100, and is null where symmetry forbids the line. Brackets give the direction of the field that is absorbed. Only the main shares of the kinetic energy are given."], "caution": "The crystal's structure or ground state is in some doubt; see the notes after the results.", "values": {"infrared_active_lines": 7, "strongest_line_cm-1": null}, "structure": {"cell": {"a": 4.147, "c": 10.429}, "sites": [["Rb", "1a", 0, 0, 0], ["Zn", "4i", 0, 0.5, 0.3426], ["As", "1b", 0, 0, 0.5], ["As", "2h", 0.5, 0.5, 0.2109]], "relaxed_in": "r²SCAN", "starting_structure": "a measured one from the Crystallography Open Database"}, "ground_state": {"method": "r²SCAN", "program": "dft", "energy_above_hull_meV_per_atom": 0, "magnetic_order": "none"}, "notes_on_the_results": {"notes": ["In r²SCAN the least direct gap is only 0.30 eV, just under our limit of 0.3 eV, below which the response to a field may not be converged. So the spectrum's numbers are only as calculated, and none but the number of lines counts as a value.", "The Born charges, as means over directions and each element's atoms, are 1.59 for Rb, 1.81 for Zn and −2.95 for As. A line's dipole needn't follow from the mean Born charges, since their principal values run from 1.19 to 2.39 for Rb, from 0.76 to 2.48 for Zn and from −4.51 to −1.68 for As.", "The remaining notes are on the crystal's structure and ground state.", "Learned potentials relaxed some other structures of this formula and put them higher, and DFT didn't calculate them, so one may still be lower.", "In r²SCAN, a gap as narrow as this crystal's is often half the real one, or less."]}, "run_times": {"this_property": ["r²SCAN DFPT Γ-point phonons, permittivity and Born charges with their ground state (8 atoms, 256 k-points, further k-points of its own for the field's response): 65 s on 16 vCPUs (AMD EPYC)."]}}